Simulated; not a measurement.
{"material": "Bi(0001) on NiSi(210) (MnP structure)", "family": "metal films on silicides and a germanide", "design": {"metal": "Bi(0001)", "substrate": "NiSi(210)"}, "interface": "Bi(0001) on NiSi(210) (MnP structure)", "metal_structure": "α-arsenic", "model": "A clean film on a clean face, at 0 K. It is strained to a common cell with at least six of its atoms to a layer, and never to a smaller one or a multiple of that, even where the two lattices match, so it usually meets the face at many different sites. The work of adhesion is the work to part them, or twice the metal's surface energy if that is less. The contact angle follows from it by the Young–Dupré equation.", "method": "r²SCAN+rVV10 with PAW at 450 eV, in the DFT code. The learned potential PET-MAD searched for the face's reconstruction and the film's placing, and DFT relaxed the lowest that it found, with the ceramic's lower half held and the film's outer layers rigid. There is no dipole correction. Each material's crystal and surface energy, and an insulator's band edges, were calculated once beforehand, and aren't among this design's timed runs.", "check_against_measurements": {"summary": "No measurement of wetting was found for these crystals, so the values are unchecked. On insulating oxides and halides, the same method's changes were 0.73 J/m² off, against 0.84 for predicting none.", "properties": {}}, "warnings": ["To fit the cell, the film is strained by over 7% in one direction, far more than a thick film would hold. The work to part is that strained film's, while the metal's surface energy, which sets the contact angle and caps the work of adhesion, is the unstrained one.", "There is no spin–orbit coupling, which weakens the bonds of metallic bismuth, and lowers the conduction edge of a compound of lead or bismuth."], "work_of_adhesion_J_per_m2": 0.62, "work_to_part_J_per_m2": 1.06, "work_to_part_before_sides_relax_J_per_m2": 1.41, "work_to_part_by_PET_MAD_J_per_m2": 0.69, "given_back_as_sides_relax_J_per_m2": {"film": 0.28, "ceramic": 0.08}, "contact_angle_degrees": 0, "metal_surface_energy_J_per_m2": 0.31, "ceramic_surface_energy_mean_of_both_faces_J_per_m2": 2.23, "first_layer_above_highest_ceramic_atom_angstrom": 1.92, "first_layer_to_nearest_ceramic_atom": {"Bi–Si": {"least_angstrom": 2.74, "mean_angstrom": 2.94, "film_atoms": 8, "film_atoms_near_the_least": 6, "near_means_within_angstrom": 0.35}, "Bi–Ni": {"least_angstrom": 2.6, "mean_angstrom": 2.74, "film_atoms": 8, "film_atoms_near_the_least": 7, "near_means_within_angstrom": 0.35}}, "in_the_top_angstrom_of_a_cell_of_the_bare_face": "2 Si and 2 Ni", "area_angstrom2": 139.9, "film_principal_strains": [0.063, -0.0706], "angle_as_laid_between_film_shortest_in_plane_bond_and_face_shortest_repeat_degrees": 26.8, "k_mesh": [3, 2, 1], "crystals": ["NiSi is indexed in Pnma, with a = 5.106 Å, b = 3.337 Å, c = 5.549 Å, as DFT relaxed it. It started from the Crystallography Open Database's entry 2300558, which PET-MAD relaxed first.", "Bi is indexed in R-3m, with a = 4.521 Å, c = 12.034 Å, as DFT relaxed it. It started from the Crystallography Open Database's entry 9009658, which PET-MAD relaxed first."], "structure_relaxed_by_PET_MAD": {"cell_angstrom": [[-8.403, 0.0, 0.0], [0.0, -16.647, 0.0], [0.0, 0.0, 32.448]], "elements": ["Si", "Si", "Si", "Si", "Si", "Si", "Ni", "Ni", "Ni", "Ni", "Ni", "Ni", "Ni", "Ni", "Ni", "Ni", "Ni", "Ni", "Si", "Si", "Si", "Si", "Si", "Si", "Si", "Si", "Si", "Si", "Si", "Si", "Ni", "Ni", "Ni", "Ni", "Ni", "Ni", "Ni", "Ni", "Ni", "Ni", "Ni", "Ni", "Si", "Si", "Si", "Si", "Si", "Si", "Si", "Si", "Si", "Si", "Si", "Si", "Ni", "Ni", "Ni", "Ni", "Ni", "Ni", "Ni", "Ni", "Ni", "Ni", "Ni", "Ni", "Si", "Si", "Si", "Si", "Si", "Si", "Si", "Si", "Si", "Si", "Si", "Si", "Ni", "Ni", "Ni", "Ni", "Ni", "Ni", "Ni", "Ni", "Ni", "Ni", "Ni", "Ni", "Si", "Si", "Si", "Si", "Si", "Si", "Si", "Si", "Si", "Si", "Si", "Si", "Ni", "Ni", "Ni", "Ni", "Ni", "Ni", "Ni", "Ni", "Ni", "Ni", "Ni", "Ni", "Si", "Si", "Si", "Si", "Si", "Si", "Bi", "Bi", "Bi", "Bi", "Bi", "Bi", "Bi", "Bi", "Bi", "Bi", "Bi", "Bi", "Bi", "Bi", "Bi", "Bi", "Bi", "Bi", "Bi", "Bi", "Bi", "Bi", "Bi", "Bi", "Bi", "Bi", "Bi", "Bi", "Bi", "Bi", "Bi", "Bi", "Bi", "Bi", "Bi", "Bi", "Bi", "Bi", "Bi", "Bi", "Bi", "Bi", "Bi", "Bi", "Bi", "Bi", "Bi", "Bi"], "positions_angstrom": [[-2.655, -9.069, 5.5], [-2.655, -3.52, 5.5], [-2.655, -14.618, 5.5], [-6.857, -10.354, 5.5], [-6.857, -4.805, 5.5], [-6.857, -15.903, 5.5], [-4.656, -10.072, 5.808], [-4.656, -4.523, 5.808], [-4.656, -15.621, 5.808], [-0.455, -9.351, 5.809], [-0.455, -3.802, 5.809], [-0.455, -14.899, 5.809], [-5.926, -6.468, 6.818], [-5.926, -0.919, 6.818], [-5.926, -12.017, 6.818], [-1.725, -7.406, 6.818], [-1.725, -1.857, 6.818], [-1.725, -12.954, 6.818], [-7.805, -7.725, 6.86], [-7.805, -2.176, 6.86], [-7.805, -13.274, 6.86], [-3.604, -6.148, 6.86], [-3.604, -0.599, 6.86], [-3.604, -11.697, 6.86], [-5.48, -8.696, 7.312], [-5.48, -3.147, 7.312], [-5.48, -14.245, 7.312], [-1.278, -10.728, 7.312], [-1.278, -5.179, 7.312], [-1.278, -16.276, 7.312], [-7.364, -10.035, 7.772], [-7.364, -4.486, 7.772], [-7.364, -15.584, 7.772], [-3.162, -9.387, 7.771], [-3.162, -3.838, 7.771], [-3.162, -14.936, 7.771], [-0.192, -6.595, 8.78], [-0.192, -1.046, 8.78], [-0.192, -12.144, 8.78], [-4.393, -7.278, 8.78], [-4.393, -1.729, 8.78], [-4.393, -12.827, 8.78], [-2.095, -7.86, 9.03], [-2.095, -2.312, 9.03], [-2.095, -13.409, 9.03], [-6.296, -6.013, 9.03], [-6.296, -0.464, 9.03], [-6.296, -11.562, 9.03], [-8.058, -8.788, 9.457], [-8.058, -3.239, 9.457], [-8.058, -14.337, 9.457], [-3.857, -10.633, 9.457], [-3.857, -5.084, 9.457], [-3.857, -16.181, 9.457], [-1.559, -10.053, 9.715], [-1.559, -4.504, 9.715], [-1.559, -15.602, 9.715], [-5.76, -9.368, 9.715], [-5.76, -3.819, 9.715], [-5.76, -14.917, 9.715], [-2.838, -6.597, 10.838], [-2.834, -1.047, 10.842], [-2.836, -12.145, 10.831], [-7.044, -7.275, 10.848], [-7.031, -1.726, 10.822], [-7.031, -12.828, 10.824], [-4.722, -7.893, 11.059], [-4.7, -2.358, 11.038], [-4.7, -13.47, 11.048], [-0.508, -5.963, 11.052], [-0.508, -0.417, 11.051], [-0.516, -11.528, 11.067], [-2.263, -8.786, 11.474], [-2.26, -3.239, 11.498], [-2.256, -14.332, 11.499], [-6.468, -10.638, 11.471], [-6.465, -5.08, 11.517], [-6.451, -16.186, 11.479], [-4.174, -10.053, 11.732], [-4.156, -4.521, 11.75], [-4.153, -15.617, 11.752], [0.029, -9.373, 11.747], [0.039, -3.808, 11.757], [0.038, -14.903, 11.74], [-5.392, -6.606, 12.782], [-5.361, -1.071, 12.761], [-5.364, -12.166, 12.729], [-1.166, -7.27, 12.744], [-1.181, -1.71, 12.761], [-1.203, -12.795, 12.797], [-7.321, -7.935, 13.213], [-7.322, -2.315, 13.144], [-7.293, -13.452, 13.175], [-3.122, -5.982, 13.217], [-3.112, -0.412, 13.235], [-3.098, -11.49, 13.165], [-4.979, -8.913, 13.612], [-4.962, -3.314, 13.542], [-4.953, -14.424, 13.606], [-0.763, -10.529, 13.649], [-0.767, -5.03, 13.58], [-0.762, -16.077, 13.579], [-6.847, -10.157, 13.7], [-6.86, -4.544, 13.806], [-6.85, -15.665, 13.689], [-2.662, -9.29, 13.691], [-2.63, -3.75, 13.747], [-2.641, -14.846, 13.743], [-8.198, -6.605, 14.836], [-8.154, -0.988, 14.84], [-8.111, -12.131, 14.805], [-4.019, -7.325, 14.84], [-3.99, -1.773, 14.859], [-3.87, -12.858, 14.778], [-1.824, -7.624, 14.933], [-1.734, -1.995, 14.961], [-1.627, -13.322, 15.052], [-6.012, -6.301, 14.986], [-5.932, -0.608, 14.968], [-5.848, -11.75, 14.942], [-8.838, -16.458, 17.203], [-4.424, -16.278, 17.076], [-7.488, -12.082, 17.36], [-8.492, -7.727, 17.26], [-3.234, -11.939, 17.184], [-4.449, -7.653, 17.385], [-7.141, -19.842, 16.198], [-3.214, -20.438, 16.551], [-6.538, -17.688, 18.778], [-2.517, -18.138, 18.691], [-5.22, -13.596, 18.776], [-6.439, -9.483, 18.785], [-9.656, -13.722, 18.799], [-2.264, -9.246, 18.813], [-5.543, -21.67, 18.7], [-8.638, -21.559, 18.478], [-8.998, -19.784, 21.324], [-4.796, -19.784, 21.324], [-6.897, -15.622, 21.324], [-8.998, -11.461, 21.324], [-2.696, -15.622, 21.324], [-4.796, -11.461, 21.324], [-6.897, -7.299, 21.324], [-2.696, -7.299, 21.324], [-8.998, -17.01, 22.937], [-4.796, -17.01, 22.937], [-6.897, -12.848, 22.937], [-8.998, -8.686, 22.937], [-2.696, -12.848, 22.937], [-4.796, -8.686, 22.937], [-6.897, -21.171, 22.937], [-2.696, -21.171, 22.937], [-6.897, -18.397, 25.336], [-2.696, -18.397, 25.336], [-4.796, -14.235, 25.336], [-6.897, -10.074, 25.336], [-8.998, -14.235, 25.336], [-2.696, -10.074, 25.336], [-4.796, -22.558, 25.336], [-8.998, -22.558, 25.336], [-8.998, -19.784, 26.948], [-4.796, -19.784, 26.948], [-6.897, -15.622, 26.948], [-8.998, -11.461, 26.948], [-2.696, -15.622, 26.948], [-4.796, -11.461, 26.948], [-6.897, -7.299, 26.948], [-2.696, -7.299, 26.948]]}, "structure_relaxed_by_DFT": {"cell_angstrom": [[-8.403, 0.0, 0.0], [0.0, -16.647, 0.0], [0.0, 0.0, 32.448]], "elements": ["Si", "Si", "Si", "Si", "Si", "Si", "Ni", "Ni", "Ni", "Ni", "Ni", "Ni", "Ni", "Ni", "Ni", "Ni", "Ni", "Ni", "Si", "Si", "Si", "Si", "Si", "Si", "Si", "Si", "Si", "Si", "Si", "Si", "Ni", "Ni", "Ni", "Ni", "Ni", "Ni", "Ni", "Ni", "Ni", "Ni", "Ni", "Ni", "Si", "Si", "Si", "Si", "Si", "Si", "Si", "Si", "Si", "Si", "Si", "Si", "Ni", "Ni", "Ni", "Ni", "Ni", "Ni", "Ni", "Ni", "Ni", "Ni", "Ni", "Ni", "Si", "Si", "Si", "Si", "Si", "Si", "Si", "Si", "Si", "Si", "Si", "Si", "Ni", "Ni", "Ni", "Ni", "Ni", "Ni", "Ni", "Ni", "Ni", "Ni", "Ni", "Ni", "Si", "Si", "Si", "Si", "Si", "Si", "Si", "Si", "Si", "Si", "Si", "Si", "Ni", "Ni", "Ni", "Ni", "Ni", "Ni", "Ni", "Ni", "Ni", "Ni", "Ni", "Ni", "Si", "Si", "Si", "Si", "Si", "Si", "Bi", "Bi", "Bi", "Bi", "Bi", "Bi", "Bi", "Bi", "Bi", "Bi", "Bi", "Bi", "Bi", "Bi", "Bi", "Bi", "Bi", "Bi", "Bi", "Bi", "Bi", "Bi", "Bi", "Bi", "Bi", "Bi", "Bi", "Bi", "Bi", "Bi", "Bi", "Bi", "Bi", "Bi", "Bi", "Bi", "Bi", "Bi", "Bi", "Bi", "Bi", "Bi", "Bi", "Bi", "Bi", "Bi", "Bi", "Bi"], "positions_angstrom": [[-2.655, -9.069, 5.5], [-2.655, -3.52, 5.5], [-2.655, -14.618, 5.5], [-6.857, -10.354, 5.5], [-6.857, -4.805, 5.5], [-6.857, -15.903, 5.5], [-4.656, -10.072, 5.808], [-4.656, -4.523, 5.808], [-4.656, -15.621, 5.808], [-0.455, -9.351, 5.809], [-0.455, -3.802, 5.809], [-0.455, -14.899, 5.809], [-5.926, -6.468, 6.818], [-5.926, -0.919, 6.818], [-5.926, -12.017, 6.818], [-1.725, -7.406, 6.818], [-1.725, -1.857, 6.818], [-1.725, -12.954, 6.818], [-7.805, -7.725, 6.86], [-7.805, -2.176, 6.86], [-7.805, -13.274, 6.86], [-3.604, -6.148, 6.86], [-3.604, -0.599, 6.86], [-3.604, -11.697, 6.86], [-5.48, -8.696, 7.312], [-5.48, -3.147, 7.312], [-5.48, -14.245, 7.312], [-1.278, -10.728, 7.312], [-1.278, -5.179, 7.312], [-1.278, -16.276, 7.312], [-7.364, -10.035, 7.772], [-7.364, -4.486, 7.772], [-7.364, -15.584, 7.772], [-3.162, -9.387, 7.771], [-3.162, -3.838, 7.771], [-3.162, -14.936, 7.771], [-0.192, -6.595, 8.78], [-0.192, -1.046, 8.78], [-0.192, -12.144, 8.78], [-4.393, -7.278, 8.78], [-4.393, -1.729, 8.78], [-4.393, -12.827, 8.78], [-2.095, -7.86, 9.03], [-2.095, -2.312, 9.03], [-2.095, -13.409, 9.03], [-6.296, -6.013, 9.03], [-6.296, -0.464, 9.03], [-6.296, -11.562, 9.03], [-8.058, -8.788, 9.457], [-8.058, -3.239, 9.457], [-8.058, -14.337, 9.457], [-3.857, -10.633, 9.457], [-3.857, -5.084, 9.457], [-3.857, -16.181, 9.457], [-1.559, -10.053, 9.715], [-1.559, -4.504, 9.715], [-1.559, -15.602, 9.715], [-5.76, -9.368, 9.715], [-5.76, -3.819, 9.715], [-5.76, -14.917, 9.715], [-2.838, -6.595, 10.84], [-2.835, -1.041, 10.848], [-2.825, -12.138, 10.804], [-7.043, -7.285, 10.848], [-7.023, -1.736, 10.824], [-7.023, -12.84, 10.802], [-4.716, -7.9, 11.037], [-4.688, -2.368, 11.021], [-4.699, -13.465, 11.06], [-0.501, -5.955, 11.037], [-0.503, -0.422, 11.025], [-0.51, -11.53, 11.066], [-2.267, -8.786, 11.469], [-2.254, -3.228, 11.491], [-2.274, -14.328, 11.499], [-6.482, -10.659, 11.475], [-6.465, -5.093, 11.498], [-6.457, -16.188, 11.469], [-4.195, -10.058, 11.718], [-4.137, -4.532, 11.725], [-4.16, -15.628, 11.75], [0.029, -9.372, 11.733], [0.039, -3.81, 11.739], [0.023, -14.907, 11.719], [-5.359, -6.605, 12.743], [-5.36, -1.084, 12.738], [-5.426, -12.196, 12.763], [-1.14, -7.274, 12.718], [-1.157, -1.71, 12.742], [-1.241, -12.784, 12.784], [-7.284, -7.943, 13.201], [-7.306, -2.344, 13.126], [-7.289, -13.495, 13.122], [-3.079, -5.957, 13.218], [-3.095, -0.417, 13.245], [-3.09, -11.46, 13.098], [-4.964, -8.92, 13.636], [-4.939, -3.313, 13.49], [-4.932, -14.417, 13.632], [-0.752, -10.541, 13.663], [-0.738, -5.033, 13.606], [-0.742, -16.096, 13.585], [-6.843, -10.143, 13.674], [-6.827, -4.558, 13.756], [-6.832, -15.673, 13.658], [-2.64, -9.278, 13.663], [-2.591, -3.736, 13.744], [-2.629, -14.862, 13.716], [-8.163, -6.64, 14.792], [-8.099, -1.023, 14.798], [-8.002, -12.145, 14.711], [-4.003, -7.305, 14.788], [-3.995, -1.809, 14.811], [-3.758, -12.815, 14.694], [-1.826, -7.58, 14.913], [-1.74, -1.943, 14.954], [-1.453, -13.48, 15.014], [-5.991, -6.314, 14.944], [-5.878, -0.54, 14.966], [-5.646, -11.499, 14.982], [-8.945, -16.555, 17.12], [-4.509, -16.408, 17.211], [-7.155, -12.413, 17.2], [-8.569, -7.684, 17.189], [-2.818, -11.968, 17.045], [-4.632, -7.953, 17.229], [-6.868, -19.804, 16.09], [-3.212, -20.63, 16.424], [-6.722, -17.77, 18.783], [-2.548, -18.408, 18.545], [-4.764, -13.623, 18.696], [-6.708, -9.699, 18.632], [-9.432, -13.799, 18.784], [-2.306, -9.232, 18.722], [-5.38, -21.942, 18.671], [-8.433, -21.469, 18.346], [-9.036, -19.651, 21.106], [-4.834, -19.651, 21.106], [-6.935, -15.489, 21.106], [-9.036, -11.328, 21.106], [-2.734, -15.489, 21.106], [-4.834, -11.328, 21.106], [-6.935, -7.166, 21.106], [-2.734, -7.166, 21.106], [-9.036, -16.876, 22.719], [-4.834, -16.876, 22.719], [-6.935, -12.715, 22.719], [-9.036, -8.553, 22.719], [-2.734, -12.715, 22.719], [-4.834, -8.553, 22.719], [-6.935, -21.038, 22.719], [-2.734, -21.038, 22.719], [-6.935, -18.264, 25.117], [-2.734, -18.264, 25.117], [-4.834, -14.102, 25.117], [-6.935, -9.94, 25.117], [-9.036, -14.102, 25.117], [-2.734, -9.94, 25.117], [-4.834, -22.425, 25.117], [-9.036, -22.425, 25.117], [-9.036, -19.651, 26.73], [-4.834, -19.651, 26.73], [-6.935, -15.489, 26.73], [-9.036, -11.328, 26.73], [-2.734, -15.489, 26.73], [-4.834, -11.328, 26.73], [-6.935, -7.166, 26.73], [-2.734, -7.166, 26.73]]}, "work_of_adhesion_is_capped": "The calculated work to part is larger than the metal's own work of cohesion, so the work of adhesion is the latter. The work to part is the interface's, and a margin of under about 0.1 J/m² doesn't settle which would break first.", "notes_on_the_results": {"warnings": ["Relaxed from where they part, the two sides would give 1.12 J/m². The work to part is less, since a side lies lower when it's relaxed as it was first made."]}, "run_times": ["search of a film's placings with PET-MAD (168 atoms): 211 s on 16 vCPUs (AMD EPYC).", "r²SCAN+rVV10 relaxation of a slab, 5 runs (48 to 168 atoms): 56 to 1,037 s each on 16 vCPUs (AMD EPYC, Intel Xeon)."]}